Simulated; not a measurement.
{"what": "The passage of one Sr atom through monolayer 1H-MoTe₂ with O in place of one Te of the upper face.", "series": ["Metals through monolayer 1H-MoTe₂ with O in place of one Te of the upper face (the metal changes)", "Sr through openings in monolayer 1H-MoTe₂ (the opening changes)", "Sr through sheets with O in place of one chalcogen of the upper face (the sheet changes)"], "method": "Plane-wave PAW DFT in our DFT code, with a smooth cutoff about 540 eV, Gaussian smearing of 0.01 eV, a dipole correction and a search for lower electronic states at each minimum and top. Structures, and every value that names no other method, are from r²SCAN+rVV10 on Γ alone, at its own lattice constant. The values of HSE06+rVV10, rev-vdW-DF2, RPBE are single points at those structures, and not their own minima or saddles. HSE06's rVV10 has our DFT code's own fitted damping. RPBE has no dispersion. Each value under energies includes the change that r²SCAN+rVV10 gave on a Γ-centred 3×3 k-mesh. The periodic cell is neutral, with one guest, and the sheet free-standing, with no substrate, metal film or field. Energies are static, with no zero-point or thermal terms, and with collinear spin and no spin–orbit coupling.", "search": "The learned potential PET-MAD-S 1.6 proposed the structures: it dropped the atom on up to ten spots of each face (or of one, where they're alike) and put it at 16 random places in the sheet, all within 2.6 Å of the defect's middle, and relaxed 9 ways through, of which 2 had their minima relaxed in DFT. The minima and tops given here were then relaxed in r²SCAN+rVV10, with every atom free and the cell fixed, the tops by a climbing elastic band. The atom was also dropped into the widest channel in r²SCAN+rVV10 itself. The path is the lowest over all those hops, which may be joined through copies by symmetry. Hops that looked far lower than the highest weren't climbed. No path was tried on which the atom stays behind in place of one of the sheet's, so a lower route may exist. The landings and the path were chosen on the coarser k-mesh. In choosing the deepest minimum, one more within 0.15 eV of the lowest was also compared on the finer one.", "lab_check": "The barriers are unchecked, as we found no measured one for a metal's passage through a known opening. Against related measurements, mostly on supported sheets or bulk crystals, r²SCAN+rVV10 missed two of our marks. Taking a top under the free atom's energy plus 0.3 eV as passable, it gave 4 of 5 reported outcomes (3 of them inferred with DFT's help), but not the only one that was blocked, Au at bilayer silica. For K on graphene it gave a binding 46% (0.46 eV) stronger, and a height just over 7% lower, than those on graphite, against marks of 25% and 7%. It met our marks on 6 bond lengths in graphene's holes (1.2% off on average; 4 are EXAFS fits of N-doped carbon powders) and on adatoms' sites and magnetism (5 of 6 right, but not Co's site).", "known_errors": "The search can miss a lower path or minimum. A second one, with other random starts and twice the effort, moved 5 of 58 random cases' barriers by over 0.1 eV: one down by 0.4 eV (53%), and four up by 8 to 14%. Another learned potential led DFT to a barrier over 0.1 eV lower in 2 of 27 (by 4 to 5%), and to such a deeper minimum in 1 of 28 (by 7% of its binding). Cells about twice as large moved 10 barriers by 0.05 eV on average (1.5% of their mean, but 45% of the smallest), and their binding energies by up to 7%, though the cases that depend most on the k-mesh weren't among them. In 4 cases VASP, on the same structures, differed by up to 0.02 eV in the barrier (at most 8%) and up to 0.13 eV in the binding energy (29% of that one).", "definitions": "A minimum counts if the guest has pulled none of the sheet's atoms from its place and lies within 3.4 Å of the defect's axis, or else only where no other was found. A landing is the lowest such one that an atom dropped from that side relaxed into, which can lie within the sheet, or at which the proposed paths stopped at over 2.3 Å from the middle on that side, if the way from there has the same top. A barrier is the path's top over that landing, so it leaves out the energy to get away again afterwards. The binding energy is the free atom's and the empty sheet's, less that of the deepest minimum that counts, which needn't lie on the path. A height is over the sheet's middle plane, as that lies about the atom. The solid metal is fcc Sr.", "empty_sheet": {"cell": "Mo21O1Te41", "unstrained_lattice_constant_A": 3.54, "faces_are_alike": false, "widest_straight_channel_radius_to_the_nuclei_A": 1.92, "cell_moment_muB": {"r²SCAN+rVV10": 0.0, "HSE06+rVV10": 0.0, "rev-vdW-DF2": 0.0, "RPBE": 0.0}, "highest_filled_and_lowest_empty_level_from_the_upper_vacuum_eV": {"r²SCAN+rVV10": [-5.13, -4.0], "HSE06+rVV10": [-5.37, -3.89]}, "about": "This is the lowest form that was found from starts near the plain cut. One whose atoms have hopped to other sites could be lower.", "largest_move_as_the_opening_relaxed_A": 0.35}, "free_atom_moment_muB": {"r²SCAN+rVV10": 0.0, "HSE06+rVV10": 0.0, "rev-vdW-DF2": 0.0, "RPBE": 0.0}, "energies": {"barrier_from_above_eV": {"r²SCAN+rVV10": 3.72, "HSE06+rVV10": 3.91, "rev-vdW-DF2": 3.53, "RPBE": 2.81}, "barrier_from_below_eV": {"r²SCAN+rVV10": 2.11, "HSE06+rVV10": 2.17, "rev-vdW-DF2": 2.17, "RPBE": 1.68}, "binding_energy_eV": {"r²SCAN+rVV10": 3.15, "HSE06+rVV10": 3.35, "rev-vdW-DF2": 2.39, "RPBE": 1.69}, "top_over_the_free_atom_eV": {"r²SCAN+rVV10": 0.56, "HSE06+rVV10": 0.56, "rev-vdW-DF2": 1.14, "RPBE": 1.13}, "deepest_minimum_over_the_solid_metal_eV": {"r²SCAN+rVV10": -1.17}, "top_over_the_solid_metal_eV": {"r²SCAN+rVV10": 2.54}, "deepest_minimum_over_an_adatom_on_the_perfect_sheet_eV": {"r²SCAN+rVV10": -1.73, "HSE06+rVV10": -1.86, "rev-vdW-DF2": -1.46, "RPBE": -1.27}, "top_over_an_adatom_on_the_perfect_sheet_eV": {"r²SCAN+rVV10": 1.99, "HSE06+rVV10": 2.05, "rev-vdW-DF2": 2.07, "RPBE": 1.55}}, "agreement": {"barrier_from_above": "The 4 functionals span 1.10 eV (30% of r²SCAN+rVV10's value), and agree on the sign.", "binding_energy": "The 4 functionals span 1.66 eV (53% of r²SCAN+rVV10's value), and agree on the sign.", "top_over_the_free_atom": "The 4 functionals span 0.58 eV (104% of r²SCAN+rVV10's value), and agree on the sign."}, "rates": {"about": "log₁₀ of the passages a second of an atom at the upper landing, by Arrhenius's law with an assumed, and not calculated, attempt frequency of 10¹³ per second. It leaves out getting away on the far side, and the atom's leaving by easier ways.", "at_100_C": {"r²SCAN+rVV10": -37.2, "HSE06+rVV10": -39.8, "rev-vdW-DF2": -34.7, "RPBE": -25.0, "spread_in_decades": 14.9}, "at_400_C": {"r²SCAN+rVV10": -14.9, "HSE06+rVV10": -16.3, "rev-vdW-DF2": -13.4, "RPBE": -8.0, "spread_in_decades": 8.2}}, "landing_from_above": {"height_A": 3.25, "nearest_neighbours_A": {"O": [2.21], "Te": [3.37, 3.37], "Mo": [3.54, 3.55]}, "guest_hirshfeld_moment_muB": 0.0, "guest_bader_charge_e": 1.55, "largest_move_of_a_sheet_atom_A": 0.13, "cell_moment_muB": {"r²SCAN+rVV10": 0.0, "HSE06+rVV10": 0.0, "rev-vdW-DF2": 2.0, "RPBE": 0.0}, "highest_filled_and_lowest_empty_level_from_the_upper_vacuum_eV": {"r²SCAN+rVV10": [-3.66, -3.27], "HSE06+rVV10": [-4.11, -3.18]}}, "landing_from_below": {"height_A": -4.23, "nearest_neighbours_A": {"Te": [3.22, 3.22, 3.3]}, "guest_hirshfeld_moment_muB": 0.59, "guest_bader_charge_e": 1.08, "largest_move_of_a_sheet_atom_A": 0.17, "cell_moment_muB": {"r²SCAN+rVV10": 2.0, "HSE06+rVV10": 2.0, "rev-vdW-DF2": 2.0, "RPBE": 2.0}, "highest_filled_and_lowest_empty_level_from_the_upper_vacuum_eV": {"r²SCAN+rVV10": [-4.14, -4.02], "HSE06+rVV10": [-4.25, -3.92]}}, "top_of_the_path": {"height_A": -3.7, "nearest_neighbours_A": {"Te": [2.92, 3.23, 3.24]}, "guest_hirshfeld_moment_muB": 0.0, "guest_bader_charge_e": 1.46, "sheet_bonds_opened": ["Mo–Te from 2.74 to 4.38 Å", "Mo–O from 2.06 to 3.67 Å", "Mo–Te from 2.74 to 6.47 Å", "Mo–Te from 2.74 to 4.44 Å"], "sheet_bonds_made": ["Mo–Mo from 3.70 to 2.63 Å", "Mo–Mo from 3.70 to 2.63 Å", "Mo–Te from 4.71 to 2.89 Å", "Mo–Te from 4.63 to 2.88 Å"], "largest_move_of_a_sheet_atom_A": 2.38, "cell_moment_muB": {"r²SCAN+rVV10": 0.0, "HSE06+rVV10": 0.0, "rev-vdW-DF2": 0.0, "RPBE": 0.0}, "highest_filled_and_lowest_empty_level_from_the_upper_vacuum_eV": {"r²SCAN+rVV10": [-4.65, -4.18], "HSE06+rVV10": [-4.83, -4.12]}, "energy_of_bending_the_sheet_alone_eV": 4.88}, "path": {"about": "From above to below, in r²SCAN+rVV10, without the finer mesh. Energies count from the landing from above, and the images' include the smearing's entropy.", "steps": [{"minimum_eV": 0.0, "height_A": 3.25, "nearest_neighbours_A": {"O": [2.21], "Te": [3.37, 3.37], "Mo": [3.54, 3.55]}}, {"hop": "not climbed, as it looked far lower than the highest"}, {"minimum_eV": 0.01, "height_A": 3.25, "nearest_neighbours_A": {"O": [2.2], "Mo": [3.6, 3.6, 3.6]}}, {"hop": "not climbed, as it looked far lower than the highest"}, {"minimum_eV": 1.38, "height_A": 2.76, "nearest_neighbours_A": {"O": [2.15], "Te": [3.24, 3.25]}}, {"hop": "climbed", "top_eV": 3.47, "images_height_A": [2.76, 2.88, 1.73, 0.59, -0.3, -0.94, -1.63, -1.96, -1.97], "images_eV": [1.38, 1.31, 2.12, 2.37, 2.98, 3.47, 3.11, 2.65, 2.63], "images_cell_moment_muB": [0.0, 0.0, 0.0, 0.0, 0.0, 0.0, 0.0, 0.0, 0.0], "its_dips_relaxed": [{"minimum_eV": 1.25, "height_A": 3.07, "nearest_neighbours_A": {"O": [2.16], "Te": [3.4, 3.4, 3.51, 3.51], "Mo": [3.65, 3.65]}}]}, {"minimum_eV": 2.63, "height_A": -1.97, "nearest_neighbours_A": {"O": [2.41], "Te": [3.14, 3.36, 3.4, 3.51], "Mo": [3.51, 3.52]}}, {"hop": "climbed", "top_eV": 3.71, "images_height_A": [-1.97, -2.87, -3.06, -3.7, -3.92, -4.03, -3.94, -3.88], "images_eV": [2.63, 2.92, 3.51, 3.71, 3.66, 3.44, 3.13, 2.91], "images_cell_moment_muB": [0.0, 0.0, 0.0, 0.0, 0.0, 0.0, 0.0, 0.0]}, {"minimum_eV": 2.91, "height_A": -3.88, "nearest_neighbours_A": {"Te": [3.04, 3.08, 3.08]}}, {"hop": "climbed", "top_eV": 3.19, "images_height_A": [-3.88, -3.69, -3.76, -3.87, -4.23], "images_eV": [2.91, 3.14, 3.19, 2.6, 1.65], "images_cell_moment_muB": [0.0, 0.0, 0.0, 2.0, 2.0]}, {"minimum_eV": 1.65, "height_A": -4.23, "nearest_neighbours_A": {"Te": [3.22, 3.22, 3.3]}}], "crosses_this_far_from_the_axis_A": 1.2, "higher_paths_tops_eV": [4.66]}, "structures": {"about": "Cartesian positions in Å, from r²SCAN+rVV10, of the guest and of 24 of the sheet's atoms about its way.", "cell": [[15.928, 3.065, 0.0], [-10.619, 12.261, 0.0], [0.0, 0.0, 18.0]], "empty": ["Mo -1.58 0.92 -0.10", "O 0.00 0.00 0.85", "Te 0.00 0.00 -2.14", "Te -1.72 2.95 1.76", "Te -1.78 3.04 -1.80", "Mo 3.52 -2.03 -0.02", "Mo 1.58 0.91 -0.10", "Te 3.41 0.01 1.76", "Te 3.52 0.02 -1.80", "Mo 0.00 4.06 -0.02", "Te 1.72 2.94 1.76", "Te 1.78 3.03 -1.80", "Mo 5.28 1.04 0.02", "Mo 3.54 4.05 0.02", "Te 5.30 3.05 1.84", "Te 5.32 3.07 -1.77", "Mo -3.52 -2.03 -0.02", "Te -1.69 -2.96 1.76", "Te -1.75 -3.06 -1.80", "Te -3.40 0.02 1.76", "Te -3.52 0.02 -1.80", "Mo 0.00 -1.82 -0.10", "Te 1.69 -2.96 1.76", "Te 1.74 -3.06 -1.80"], "landing_from_above": ["Sr 0.31 -0.16 2.99", "Mo -1.68 0.97 -0.15", "O -0.11 0.07 0.84", "Te -0.07 0.04 -2.20", "Te -1.72 2.96 1.75", "Te -1.80 3.09 -1.84", "Mo 3.52 -2.03 -0.03", "Mo 1.50 0.92 -0.16", "Te 3.42 0.05 1.70", "Te 3.55 0.07 -1.77", "Mo -0.02 4.07 -0.03", "Te 1.72 2.95 1.72", "Te 1.83 3.08 -1.78", "Mo 5.38 1.07 0.04", "Mo 3.61 4.11 0.05", "Te 5.34 3.07 1.87", "Te 5.35 3.09 -1.76", "Mo -3.53 -2.03 -0.03", "Te -1.68 -2.98 1.72", "Te -1.74 -3.13 -1.78", "Te -3.41 0.00 1.75", "Te -3.57 0.00 -1.83", "Mo -0.04 -1.75 -0.16", "Te 1.67 -2.96 1.71", "Te 1.72 -3.10 -1.78"], "landing_from_below": ["Sr 2.09 1.21 -4.33", "Mo -1.63 0.90 -0.12", "O -0.08 -0.05 0.82", "Te -0.12 -0.07 -2.25", "Te -1.72 2.92 1.75", "Te -1.80 3.04 -1.81", "Mo 3.51 -2.07 -0.02", "Mo 1.47 0.83 -0.16", "Te 3.42 0.06 1.68", "Te 3.59 0.03 -1.73", "Mo -0.04 4.07 -0.02", "Te 1.76 2.91 1.67", "Te 1.82 3.07 -1.72", "Mo 5.41 1.09 0.02", "Mo 3.65 4.14 0.03", "Te 5.34 3.07 1.86", "Te 5.37 3.10 -1.79", "Mo -3.52 -2.04 -0.02", "Te -1.71 -2.98 1.76", "Te -1.78 -3.10 -1.81", "Te -3.42 0.01 1.76", "Te -3.57 0.01 -1.81", "Mo -0.05 -1.87 -0.12", "Te 1.67 -2.94 1.75", "Te 1.73 -3.07 -1.81"], "top_of_the_path": ["Sr 1.38 0.76 -3.82", "Mo -1.74 0.82 -0.01", "O -0.02 -0.01 0.14", "Te -1.18 -0.61 -4.12", "Te -1.72 2.89 1.78", "Te -1.75 2.93 -1.73", "Mo 3.62 -2.19 0.05", "Mo 3.16 1.82 0.03", "Te 3.60 -0.12 1.84", "Te 3.68 -0.16 -1.75", "Mo -0.08 4.21 0.04", "Te 1.70 3.16 1.84", "Te 1.70 3.24 -1.76", "Mo 5.56 0.76 0.06", "Mo 3.42 4.44 0.06", "Te 5.16 2.98 1.75", "Te 5.19 3.00 -1.64", "Mo -3.51 -2.02 0.02", "Te -1.75 -3.01 1.84", "Te -1.76 -3.05 -1.79", "Te -3.52 0.01 1.83", "Te -3.58 0.01 -1.79", "Mo -0.14 -1.90 0.00", "Te 1.67 -2.93 1.79", "Te 1.68 -2.97 -1.73"]}, "run_times": ["relaxation with r²SCAN+rVV10 in our DFT code (3 atoms): 9 s on 8 vCPUs (AMD EPYC).", "starting structures, relaxed by the learned potential PET-MAD-S 1.6 (63 atoms): 37 s on 4 vCPUs (AMD EPYC).", "r²SCAN+rVV10 relaxations in our DFT code, with searches for lower electronic states, 15 runs (63 to 64 atoms): 151 to 1,876 s each on 16 vCPUs (AMD EPYC, AMD EPYC 9755, Intel Xeon).", "a search for resting places and paths, by the learned potential PET-MAD-S 1.6 (64 atoms): 1,673 s on 8 vCPUs (AMD EPYC).", "r²SCAN+rVV10 climbing elastic band in our DFT code, with a search for lower electronic states at its top, 4 runs (64 atoms): 2,036 to 4,745 s each on 16 vCPUs (AMD EPYC, Intel Xeon).", "single points in our DFT code, with searches for lower electronic states, by r²SCAN+rVV10, rev-vdW-DF2, RPBE, 6 runs (1 to 64 atoms): 61 to 3,999 s each on 16 vCPUs (AMD EPYC, AMD EPYC 9755, Intel Xeon).", "HSE06+rVV10 single point in our DFT code, started from r²SCAN+rVV10's, with searches for lower electronic states, 4 runs (1 to 64 atoms): 23 to 124 s each on one H100.", "single points in our DFT code, with searches for lower electronic states, by r²SCAN+rVV10 (63 atoms): 553 s on 16 vCPUs (AMD EPYC).", "HSE06+rVV10 single point in our DFT code, started from r²SCAN+rVV10's, with searches for lower electronic states (63 atoms): 50 s on one H200.", "r²SCAN+rVV10 relaxation of the solid metal in our DFT code (1 atoms): 98 s on 8 vCPUs (Intel Xeon)."]}